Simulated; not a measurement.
{"formula": "Mn2UNpO8", "space_group": "Cmmm", "property": "refractive index and optical absorption", "method": {"name": "r²SCAN+U by independent particles, moved to HSE06's gap, without excitons, local fields, phonons or spin–orbit coupling", "program": "dft", "known_error": "We have no test on magnets, and in our tests on 54 other crystals with direct gaps over 1.2 eV, it missed the refractive index measured below the gap by 3% on average."}, "notes": ["Spin–orbit coupling, which is left out, splits a partly filled f shell, and may change the gap and this spectrum markedly.", "HSE06 can hold up moments and open a false gap in a compound that is really a metal, as many with one d electron or a mixed valence are.", "The onsets share the error of HSE06's gap. We have no test on such magnets, and in our tests on four magnetic dioxides of actinides HSE06 missed the measured gap by 0.3 eV on average.", "Coordinates of k are in the reciprocal axes of the conventional cell.", "The remaining notes are on the crystal's structure and ground state.", "A partly filled 5f shell has several states in r²SCAN, and a calculation can end in one that is up to 0.1 eV per atom above the lowest, with another gap and another ranking of the magnetic orders.", "The ground state's moments on neptunium are the spins alone, without the orbital moments that spin–orbit coupling brings. The real moments on neptunium, and their order, may be quite different, or they may vanish.", "r²SCAN puts the filled 5f levels of neptunium too high and the empty ones too low, so the real gap may be much wider than r²SCAN's, as it was by 1.5 to 2 eV in our tests of three dioxides.", "r²SCAN+U can choose the wrong magnetic order, or give one to a crystal that really has none."], "caution": "The crystal's structure or ground state is in some doubt; see the notes after the results.", "structure": {"cell": {"a": 6.636, "b": 6.717, "c": 6.98}, "sites": [["Mn", "4k", 0, 0, 0.2524], ["U", "2b", 0.5, 0, 0], ["Np", "2c", 0.5, 0, 0.5], ["O", "4g", 0.2061, 0, 0], ["O", "4h", 0.2074, 0, 0.5], ["O", "8n", 0, 0.308, 0.2511]], "relaxed_in": "r²SCAN+U (U = 1.7 eV on Mn and 1 eV on uranium)", "starting_structure": "a calculated one from the Alexandria database"}, "values": {"refractive_index_at_long_wavelengths": 2.54, "electronic_permittivity": 6.45, "refractive_index_at_589_nm": 2.56, "refractive_index_at_589_nm_by_polarisation": {"along a": 2.7, "along b": 1.46, "along c": 3.24}, "birefringence_at_long_wavelengths": 0.069, "birefringence_at_589_nm": 1.78, "abbe_number": null, "onset_of_direct_absorption_at_1_per_μm_eV": 1.37, "onset_above_band_gap_eV": 0.06, "onset_of_direct_absorption_at_10_per_μm_eV": 1.65, "direct_absorption_at_589_nm_per_μm": 16, "efficiency_of_an_ideal_solar_cell_0.5_μm_thick_by_direct_absorption_percent": 31.5}, "ground_state": {"method": "r²SCAN+U", "program": "dft", "energy_above_hull_meV_per_atom": 15, "magnetic_order": "ferromagnetic"}, "notes_on_the_results": {"notes": ["Every transition is moved up by 0.90 eV, which makes the least direct gap 1.37 eV, as in HSE06. The band gap in HSE06 is 1.32 eV, and without phonons nothing is absorbed between the two.", "The transition across r²SCAN+U's least direct gap, at the zone-boundary point k = (0.5, 0.5, 0), is weak: its Kane energy 2|p|²/m is 0.30 eV, as a mean over polarisations (0.12 along a, 0.78 along b and 0.00 along c). No transition at that point up to 3.0 eV higher has a mean Kane energy of 1 eV.", "Some polarisation reaches 1 per μm at 1.37 eV, and at 1.56 eV all of them do, a spread of 0.19 eV. By axis, it is first reached at 1.40 eV along a, 1.37 eV along b and 1.56 eV along c.", "Up to 8 eV, the mean ε₂, smoothed by 0.1 eV, has 5 peaks, of which the lowest in energy and the most prominent are 3.4 at 2.1 eV, 3.3 at 2.8 eV, 3.7 at 3.3 eV and 4.4 at 6.0 eV.", "Light of 589 nm lies above the direct gap, so the index there is the real part of a complex one, which we haven't tested and which can change fast with the wavelength. The mean index doesn't rise from 656 nm to 486, where it is 2.66 and 2.57, so it has no Abbe number.", "Sunlight (AM1.5G) offers 35.5 mA/cm² above the band gap of 1.32 eV, of which a film 500 nm thick on a mirror, with no reflection at its front, absorbs 33.6 by direct transitions. With only the radiative loss of a perfect absorber with that gap, a film's efficiency would be 31.5%. That is as uncertain as the absorption near the edge.", "The shift exceeds the gap that it corrects, so the strength of the absorption near the edge is uncertain. Where that absorption is strong, the index is uncertain too, even at long wavelengths. In a magnet one shift for all transitions is crude, and those within an ion's own shell, which colour many such crystals, are missing. With uranium and Np, spin–orbit coupling could lower the edge by anything from almost nothing to about 1.2 eV, and no value from this spectrum is corrected for that. If p, d or f levels of uranium and Np form a band edge, spin–orbit coupling mixes them, which can brighten a weak or forbidden transition, though not one that parity forbids, and can shrink the spread between polarisations. r²SCAN+U misplaces the f levels of uranium and Np, so the transitions from or to them are unreliable.", "The remaining notes are on the crystal's structure and ground state.", "The gap depends on the magnetic order: on the k-points of the final runs in r²SCAN+U, an order with opposed spins at +7.8 meV per Mn or Np atom has a gap about 0.3 eV wider than the given order's."]}, "run_times": {"this_property": ["HSE06 single point with band energies, 2 runs (12 atoms, 63 k-points, bands at 5 k-points, spin-polarised): 2.7 to 3.2 min each on 16 vCPUs.", "PBEsol+U single point, 2 runs (12 atoms, 3×3×3 k-mesh, spin-polarised): 6 to 7 s each on 4 vCPUs (AMD EPYC).", "PBEsol+U search for the lowest filling of the orbitals (12 atoms, 3×3×3 k-mesh, spin-polarised, light settings): 25 s on 4 vCPUs (AMD EPYC).", "r²SCAN+U single point with independent-particle optics, 2 runs (12 atoms, 256 k-points, spin-polarised): 1.7 min (1 k-point for the optics, 49 empty bands) and 32 min (69 empty bands, k·p interpolation between the k-points) on 4 vCPUs (Intel Xeon).", "Together these used 3.8 vCPU-hours."]}}